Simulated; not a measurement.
{"formula": "KNOF2", "space_group": "Pnma", "property": "Bader charges", "method": {"name": "r²SCAN, with Bader's analysis of the density", "program": "our DFT code", "known_error": "In our tests on over 100 crystals, our DFT code's and VASP's mean charges of an element differed by 0.01 e in the median, and by about 0.3 e at most, in perchlorates, where our DFT code's match a calculation with all the electrons."}, "notes": ["A Bader charge is not an oxidation state: in a salt it's usually smaller, and in an alloy it also counts how the atoms share the space.", "Our own script averages the atoms' charges, and gives any maximum of the density on a bond between two like atoms of a non-metal or metalloid to those atoms.", "The remaining notes are on the crystal's structure and ground state.", "The gap in r²SCAN is typically 20 to 30% too narrow, by our tests."], "caution": "The crystal's structure or ground state is in some doubt; see the notes after the results.", "structure": {"cell": {"a": 6.838, "b": 6.279, "c": 7.309}, "sites": [["K", "4c", 0.1152, 0.25, 0.1172], ["N", "4c", 0.0191, 0.25, 0.7117], ["O", "4c", 0.0485, 0.25, 0.5628], ["F", "8d", 0.1739, 0.0186, 0.8156]], "relaxed_in": "r²SCAN", "starting_structure": "a calculated one from the Materials Project"}, "values": {"mean_charges_e": {"K": 0.9, "N": 0.86, "O": -0.41, "F": -0.67}, "mean_basin_volumes_Å3": {"K": 19.3, "N": 9.6, "O": 15.8, "F": 16.7}}, "ground_state": {"method": "r²SCAN", "program": "our DFT code", "energy_above_hull_meV_per_atom": 0, "magnetic_order": "none"}, "notes_on_the_results": {"notes": ["The remaining notes are on the crystal's structure and ground state.", "The crystal's relaxation moved far from the starting structure."]}, "run_times": {"this_property": ["Our DFT code, r²SCAN single point with Bader charges (20 atoms, 128 k-points): 30 s on 4 vCPUs (AMD EPYC)."]}}